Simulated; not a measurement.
{"formula": "ZnMn(CO3)2", "space_group": "R-3", "property": "relaxed structure and formation energy", "method": {"name": "r²SCAN+U (U = 1.7 eV on Mn)", "program": "dft", "known_error": "On oxides and halides with a U in our tests, it missed measured formation enthalpies by 0.03 eV per atom and volumes by 1% on average. Its competing phases and elements may have used any of our builds. Put on one zero, their energies agreed within 0.13 meV per atom in nine of ten, but about one magnetic run in fifty ended in another state."}, "notes": ["A learned potential took the relaxation's first steps, and DFT finished it. No distortion of lower symmetry was looked for, except any that an order of spins or orbitals brings, so the crystal may be unstable against one.", "The hull is built from a list of measured and predicted phases of these elements, in the same method. Most of those were relaxed by a learned potential and then loosely by DFT, which in a few left the potential's cell as it was.", "The energies of the metals with a U, and of O₂, F₂ and Cl₂, each have a shift that is fitted to measured formation enthalpies.", "Our list of phases has no other structure of this formula, so none was compared.", "Its gap is called direct or indirect in the zone of the magnetic cell, which is twice as large as the crystal's primitive cell and folds its bands.", "In our tests on oxides of divalent Mn or Ni, the gap in r²SCAN with a U was mostly too narrow, by up to 1.8 eV.", "r²SCAN+U can choose the wrong magnetic order, or give one to a crystal that really has none."], "structure": {"cell": {"a": 4.715, "c": 15.313}, "sites": [["Zn", "3a", 0, 0, 0], ["Mn", "3b", 0, 0, 0.5], ["C", "6c", 0, 0, 0.2531], ["O", "18f", 0.009, 0.2771, 0.7475]], "relaxed_in": "r²SCAN+U (U = 1.7 eV on Mn)", "before_relaxation": {"source": "a calculated one from the Alexandria database", "space_group": "R-3", "cell": {"a": 4.779, "c": 15.573}, "sites": [["Zn", "3a", 0, 0, 0], ["Mn", "3b", 0, 0, 0.5], ["C", "6c", 0, 0, 0.2529], ["O", "18f", 0.0076, 0.2754, 0.7478]]}}, "values": {"formation_energy_eV_per_atom": -1.758, "energy_above_hull_meV_per_atom": 1, "band_gap_eV": 3.97, "gap_is_direct": false, "least_direct_gap_eV": 4.02, "density_g_per_cm3": 4.06, "volume_Å3_per_atom": 9.83, "magnetic_order": "antiferromagnetic", "kind_of_order_is_decided_in_this_method": true, "net_moment_μB_per_formula_unit": 0.0, "dimensions_of_bonding": 3, "is_polar": false, "nearest_neighbours_Å": {"C–O": 1.29, "Zn–O": 2.11, "Mn–O": 2.2}, "neighbours": {"Zn": "6 O at 2.11 Å [ZnO₆ octahedron]", "Mn": "6 O at 2.20 Å [MnO₆ octahedron]", "C": "3 O at 1.29 Å", "O": "1 C at 1.29 Å, 1 Zn at 2.11 Å and 1 Mn at 2.20 Å"}, "shortest_distances_of_other_pairs_Å": {"Zn–Mn": 3.73}, "lowest_mixture_of_other_formulas": [{"formula": "MnCO3", "space_group": "R-3c", "share_of_atoms": 0.5, "formation_energy_eV_per_atom": -1.855, "structure_is_from": "the Materials Project"}, {"formula": "ZnCO3", "space_group": "R-3c", "share_of_atoms": 0.5, "formation_energy_eV_per_atom": -1.663, "structure_is_from": "the Materials Project"}], "energy_above_that_mixture_meV_per_atom": 1}, "notes_on_the_results": {"notes": ["Through its 6 O, Zn shares corners with 6 Mn and 6 C. Through its 6 O, Mn shares corners with 6 Zn and 6 C. Through its 3 O, C shares corners with 3 Zn and 3 Mn.", "The formation energy is relative to hcp Zn, Mn's fitted energy, graphite and O₂'s fitted energy.", "Occupations of the d shells' natural orbitals, out of 1 for each spin, with U = 1.7 eV on Mn: Mn, majority 1.00 × 3, 0.99 × 2 and minority 0.08 × 2, 0.02 × 3."]}, "run_times": {"relaxation_and_ground_state": ["The learned potential PET-OMat, first guess at the structure, which DFT may not use (10 atoms): 11 s on 4 vCPUs (AMD EPYC).", "r²SCAN+U single point, 7 runs (spin-polarised): from 8 s (10 atoms, 100 k-points) to 18 s (10 atoms, 432 k-points) on 4 vCPUs (AMD EPYC), summing to 69 s.", "r²SCAN+U single point, 4 runs (spin-polarised): from 6 s (10 atoms, 8×8×8 k-mesh) to 21 s (20 atoms, 256 k-points) on 16 vCPUs (AMD EPYC), summing to 44 s.", "r²SCAN+U relaxation (10 atoms, 100 k-points, spin-polarised, 6 steps): 12 s on 16 vCPUs (AMD EPYC).", "r²SCAN+U single point with band energies, 3 runs (20 atoms, 256 k-points, spin-polarised): from 15 s (bands at 15 k-points) to 26 s (bands at 186 k-points) on 16 vCPUs (AMD EPYC), summing to 65 s.", "Together these used 38 vCPU-minutes."]}}